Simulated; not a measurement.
{"property": "how strain changes a hop's barrier", "host": "bcc Mo", "formula": "Mo", "defect": "In on a site of Mo paired with a vacancy of Mo", "symbol": "In_Mo–v_Mo", "method": "Plane-wave PAW DFT in our DFT code, in a supercell of 128 sites with 4×4×4 k-points, Methfessel–Paxton smearing of 0.2 eV and the defect's own symmetry, at 0 K and without vibrations, dispersion or spin–orbit coupling. The starts are the lowest form and the highest saddle of the lowest path for long-range travel that a search with elastic bands had found in r²SCAN, without strain and with an older build. That path keeps the vacancy within 4.5 Å of the guest. PBEsol relaxed the atoms to 0.005 eV/Å without strain, and to 0.01 at each strain of the series. The saddle, to twice those forces, came from a minimum-mode search on 2×2×2 k-points that tested its curvature and order once but not its ends, and was mostly followed by relaxations across that mode and our own Newton steps along it. r²SCAN and RPBE each moved the atoms again, without strain. Each method has its own lattice and elastic constants, and its cutoff's middle is 390 eV in PBEsol, 450 eV in r²SCAN and 390 eV in RPBE. Each relaxed cell was searched for lower electronic states of that symmetry. A strained one starts from the unstrained structure and magnetic order, so another form may come lower under strain. Dipoles come from the stress less the perfect supercell's, averaged over the defect's own symmetry.", "known_error": "This kind missed its check against measurements. The main methods missed five measured migration volumes, all small and four of them in metals, by 93% of their mean size on average, and one in its sign. PBEsol came within 15% on average of ten activation volumes of diffusion in Cu, Ag, Au and Al, but those are mostly the vacancy's formation. Five interstitials' anisotropies at rest in bcc metals came within 4% on average, though four were measured only as one range. No compound or saddle's anisotropy was checked. The k-mesh suits the barrier and the migration volume, in which its error mostly cancels, but is coarse for each state's own relaxation volume and dipole. ", "definitions": "Strain and stress are positive in tension. The conventional cell's a lies along x and its b in the plane of x and y, and tensors are listed as xx, yy, zz, yz, xz and xy. The elastic dipole is minus the formation energy's slope in the strain, with the atoms' chemical potentials fixed. The relaxation volume is that energy's slope in the pressure, where 1 Å³ is 6.24 meV/GPa. It's the crystal's change of volume at a fixed number of sites. An atom's listed neighbours are only its nearest, and may leave out bonds that are over about a tenth longer. So these volumes and the series leave out the new site that a vacancy's atom may take elsewhere, which its formation volume and enthalpy would include. The barrier is the saddle's energy over the lowest form's, which needn't lie beside it, and leaves out the defect's formation. The migration dipole is the saddle's less the mean over the lowest form's orientations, and a positive migration volume means that pressure raises the barrier. Under biaxial strain the crystal is a film on the named plane with a free face, and under uniaxial stress a bar along the named direction with free sides, both by linear elasticity. Slopes are for the printed orientation under each equivalent plane or direction. The series takes at each sign the one that lowers the energy most, as if the defect could turn, and does so for the form and the saddle separately, so it gives the easiest copy of this hop, which needn't be enough for long-range travel. The barrier's slopes hold only while a strain splits the lowest form's orientations by less than kT.", "notes": [], "host_crystal": {"space_group": "Im-3m", "a_b_c_Å": {"PBEsol": [3.13, 3.13, 3.13], "r²SCAN": [3.151, 3.151, 3.151], "RPBE": [3.175, 3.175, 3.175]}, "volume_per_atom_Å3": {"PBEsol": 15.33, "r²SCAN": 15.64, "RPBE": 16.0}, "bulk_modulus_GPa": {"PBEsol": 280, "r²SCAN": 272, "RPBE": 249}, "elastic_constants_in_PBEsol_GPa": {"C11": 498, "C12": 171, "C44": 106}}, "lowest_form": {"structure_in_PBEsol": {"point_group_within_0.04_Å": "3m", "in_words": "One In has 10 Mo at 2.73 to 3.02 Å, and lies 0.31 Å from a site of Mo, which in the perfect crystal has 8 neighbours at a mean 2.71 Å. A site of Mo, which in the perfect crystal has 8 neighbours at a mean 2.71 Å, is empty, with 1 In at 2.41 Å and 7 Mo at 2.68 to 2.71 Å from its middle.", "nearest_atoms_Å": ["In -0.69 -0.69 0.69", "Mo 2.24 2.24 -2.24", "Mo 2.25 -0.86 -2.25", "Mo 2.25 2.25 0.86", "Mo -0.86 2.25 -2.25", "Mo 2.26 -0.87 0.87", "Mo -0.87 2.26 0.87", "Mo -0.87 -0.87 -2.26", "Mo -2.50 0.75 -0.75", "Mo 0.75 0.75 2.50", "Mo 0.75 -2.50 -0.75", "Mo -2.45 -2.45 -0.72", "Mo 0.72 -2.45 2.45", "Mo -2.45 0.72 2.45", "Mo -2.44 -2.44 2.44"]}, "Bader_charges_and_volumes_in_PBEsol": "In -0.03 e and 17.5 Å³", "elastic_dipole_eV": {"PBEsol": [-4.1, -4.1, -4.1, 1.9, 1.9, -1.9], "r²SCAN": [-3.3, -3.3, -3.3, 1.8, 1.8, -1.8], "RPBE": [-2.3, -2.3, -2.3, 1.8, 1.8, -1.8]}, "relaxation_volume_Å3": {"PBEsol": -2.4, "r²SCAN": -1.9, "RPBE": -1.5}}, "saddle": {"structure_in_PBEsol": {"point_group_within_0.04_Å": "m", "in_words": "One In has 11 Mo at 2.75 to 3.06 Å, and lies 0.18 Å from a site of Mo, which in the perfect crystal has 8 neighbours at a mean 2.71 Å. A site of Mo, which in the perfect crystal has 8 neighbours at a mean 2.71 Å, is empty, with 1 Mo at 1.71 Å and 7 Mo at 2.64 to 2.73 Å from its middle. The host's other largest moves are Mo by 1.00 Å.", "nearest_atoms_Å": ["In -1.51 -1.51 -0.05", "Mo 0.53 0.53 -0.95", "Mo 3.03 3.03 -1.49", "Mo 3.05 -0.04 1.58", "Mo -0.04 3.05 1.58", "Mo 3.07 3.07 1.61", "Mo -0.01 -0.01 1.69", "Mo 3.08 -0.07 -1.53", "Mo -0.07 3.08 -1.53", "Mo -3.24 0.01 -1.56", "Mo 0.01 -3.24 -1.56", "Mo -3.21 -3.21 -1.54", "Mo -0.02 -3.23 1.65", "Mo -3.23 -0.02 1.65", "Mo -3.19 -3.19 1.63", "Mo -1.60 -1.60 -3.05", "Mo 1.54 -1.69 0.08", "Mo -1.69 1.54 0.08"]}, "Bader_charges_and_volumes_in_PBEsol": "In -0.05 e and 16.6 Å³", "elastic_dipole_eV": {"PBEsol": [-3.5, -3.5, -4.7, -1.2, -1.2, -3.3], "r²SCAN": [-2.2, -2.2, -3.4, -1.1, -1.1, -3.2], "RPBE": [-1.2, -1.2, -2.4, -1.0, -1.0, -2.9]}, "relaxation_volume_Å3": {"PBEsol": -2.2, "r²SCAN": -1.5, "RPBE": -1.1}}, "hop": {"largest_moves_between_its_ends": "Mo by (-1.5, -1.5, -1.6) Å", "barrier_eV": {"PBEsol": 1.56, "r²SCAN": 1.67, "RPBE": 1.5}, "migration_dipole_eV": {"PBEsol": [0.7, 0.7, -0.6, -1.2, -1.2, -3.3], "r²SCAN": [1.0, 1.0, -0.1, -1.1, -1.1, -3.2], "RPBE": [1.1, 1.1, -0.1, -1.0, -1.0, -2.9]}, "migration_volume_Å3": {"PBEsol": 0.1, "r²SCAN": 0.4, "RPBE": 0.4}, "slopes_of_the_barrier": {"meV_per_%_of_biaxial_strain": {"(1 1 0)": {"PBEsol": -58, "r²SCAN": -60, "RPBE": -55}, "(1 -1 0)": {"PBEsol": 69, "r²SCAN": 60, "RPBE": 56}, "(1 0 -1), (0 1 -1)": {"PBEsol": 16, "r²SCAN": 10, "RPBE": 8}, "(1 0 1), (0 1 1)": {"PBEsol": -29, "r²SCAN": -31, "RPBE": -30}}, "meV_per_%_of_strain_under_uniaxial_stress": {"[1 0 0], [0 1 0]": {"PBEsol": -6, "r²SCAN": -8, "RPBE": -8}, "[0 0 1]": {"PBEsol": 9, "r²SCAN": 6, "RPBE": 7}}}, "classical_rates_with_an_assumed_prefactor_of_1e13_per_s": {"at_400_°C": {"log10_of_hops_per_s": {"PBEsol": 1.3, "r²SCAN": 0.5, "RPBE": 1.8}, "factor_at_1_GPa_of_pressure": {"PBEsol": 0.99, "r²SCAN": 0.96, "RPBE": 0.96}, "range_of_the_methods_in_decades": 1.2}}}, "agreement_of_the_methods": "Each of the defect's volumes and slopes has 3 methods. Of the 8 that aren't close to zero, they agree on every sign, and their range is a median 27% of the largest size. A repeat with PBEsol in VASP gave no value of the migration volume. Its run didn't finish.", "series_in_PBEsol": {"hydrostatic_pressure": {"volume_change_%": [-1.5, 0.0, 1.5], "pressure_GPa": [4.34, 0.0, -4.06], "lowest_form": {"mean_distance_from_In_to_its_10_nearest_Mo_Å": [2.85, 2.867, 2.886], "mean_distance_from_an_empty_site_of_Mo_to_its_neighbours_Å": [2.642, 2.66, 2.679]}, "saddle": {"mean_distance_from_In_to_its_11_nearest_Mo_Å": [2.874, 2.891, 2.908], "mean_distance_from_an_empty_site_of_Mo_to_its_neighbours_Å": [2.552, 2.568, 2.585]}, "barrier_eV": [1.565, 1.563, 1.558]}, "biaxial_strain_on_(1 1 0)_unless_another_is_named": {"strain_%": [-2.0, -1.0, 0.0, 1.0, 2.0], "stress_GPa": [-10.17, -4.84, 0.0, 4.36, 8.28], "volume_change_per_unit_strain": 1.09, "lowest_form": {"plane": ["(1 -1 0)", "(1 -1 0)", null, "(1 1 0)", "(1 1 0)"], "mean_distance_from_In_to_its_10_nearest_Mo_Å": [2.846, 2.857, 2.867, 2.883, 2.899], "mean_distance_from_an_empty_site_of_Mo_to_its_neighbours_Å": [2.632, 2.647, 2.66, 2.672, 2.684]}, "saddle": {"plane": ["(1 -1 0)", "(1 -1 0)", null, "(1 1 0)", "(1 1 0)"], "mean_distance_from_In_to_its_11_nearest_Mo_Å": [2.866, 2.878, 2.891, 2.902, 2.913], "mean_distance_from_an_empty_site_of_Mo_to_its_neighbours_Å": [2.544, 2.557, 2.568, 2.582, 2.597]}, "barrier_eV": [1.465, 1.521, 1.563, 1.533, 1.496]}, "uniaxial_stress_along_[1 0 0]_unless_another_is_named": {"strain_%": [-1.0, 0.0, 1.0], "stress_GPa": [-4.2, 0.0, 4.0], "volume_change_per_unit_strain": 0.49, "lowest_form": {"mean_distance_from_In_to_its_10_nearest_Mo_Å": [2.862, 2.867, 2.873], "mean_distance_from_an_empty_site_of_Mo_to_its_neighbours_Å": [2.655, 2.66, 2.666]}, "saddle": {"direction": ["[0 0 1]", null, "[1 0 0]"], "mean_distance_from_In_to_its_11_nearest_Mo_Å": [2.886, 2.891, 2.897], "mean_distance_from_an_empty_site_of_Mo_to_its_neighbours_Å": [2.562, 2.568, 2.573]}, "barrier_eV": [1.545, 1.563, 1.548]}}, "run_times": ["PBEsol relaxation and search for lower states of the perfect supercell, in our DFT code (128 atoms): 115 s on 32 vCPUs (AMD EPYC).", "PBEsol relaxation and search for lower states, in our DFT code (127 atoms): 1,012 s on 32 vCPUs (AMD EPYC).", "PBEsol relaxations and searches for lower states under strain of the perfect supercell, in our DFT code, 5 runs (128 atoms): 146 to 1,206 s each on 32 vCPUs (AMD EPYC).", "PBEsol relaxations and searches for lower states under strain, in our DFT code, 3 runs (127 atoms): 1,384 to 4,052 s each on 32 vCPUs (AMD EPYC).", "PBEsol saddle search, in our DFT code (127 atoms): 1,222 s on 32 vCPUs (AMD EPYC).", "PBEsol saddle search and search for lower states, in our DFT code (127 atoms): 1,727 s on 32 vCPUs (AMD EPYC).", "PBEsol saddle searches and searches for lower states under strain, in our DFT code, 3 runs (127 atoms): 2,361 to 4,916 s each on 32 vCPUs (AMD EPYC, Intel Xeon).", "PBEsol saddle searches and searches for lower states under strain, in our DFT code, in which at least one calculation stopped for want of memory (127 atoms): 2,331 s on 32 vCPUs (AMD EPYC).", "r²SCAN relaxation and search for lower states of the perfect supercell, in our DFT code (128 atoms): 70 s on 32 vCPUs (AMD EPYC).", "r²SCAN relaxation and search for lower states, in our DFT code (127 atoms): 824 s on 32 vCPUs (AMD EPYC).", "r²SCAN saddle search and search for lower states, in our DFT code (127 atoms): 1,504 s on 32 vCPUs (AMD EPYC).", "RPBE relaxation and search for lower states of the perfect supercell, in our DFT code (128 atoms): 49 s on 32 vCPUs (AMD EPYC).", "RPBE relaxation and search for lower states, in our DFT code (127 atoms): 535 s on 32 vCPUs (AMD EPYC).", "RPBE saddle search and search for lower states, in our DFT code (127 atoms): 1,106 s on 32 vCPUs (Intel Xeon)."]}